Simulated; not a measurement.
{"what": "Decomposition of AlHBr2 in the gas", "formula": "AlHBr2", "about": "The first step by which one uncharged molecule falls into two, in the gas, which competes with atomic layer deposition. Routes of several steps, chains of radicals, reactions between molecules and those on surfaces weren't searched, and any of them can be far faster. The molecule is a precursor, a co-reactant or a possible by-product of a cycle that deposits a conductor, and may never have been made. Formulas show which atoms are joined, and no multiple bonds.", "method": {"program": "The DFT code, in Gaussian basis sets, with all electrons and scalar relativity (X2C), but for the values that are marked as in plane waves.", "search": "The learned potential OrbMol-v2 searched each species' shapes, conformers and spins. It also ranked the breaking of every bond outside a ring, and the usual eliminations, in which an atom or group moves through a ring of up to six to another that then leaves. It sought the saddles of up to six with low products. DFT followed the loss of each ligand from a metal, and what the potential found likeliest of the rest. Retro-ene steps, those that break two bonds of a ring, and most within one alkyl group weren't searched.", "structures": "The lowest few forms of each low spin, and the saddles, were relaxed in PBE0-D3(BJ), which also gave the harmonic vibrations. That used x2c-TZVPPall on C and H, and the energies' basis on other atoms.", "energies": "Single points on those structures, each with a search for lower electronic states, in x2c-TZVPPall (quadruple zeta from K on) with added diffuse functions, and with no counterpoise correction. Open shells are unrestricted, and so is a singlet where that lowers it. Each species has the spin that is lowest in ωB97M-V, which is the main method, and a saddle has the molecule's. ωB97M(2) is a double hybrid, which can fail badly for a partly filled d shell.", "CCSD(T)": "On restricted Hartree–Fock orbitals, in x2c-TZVPPall, plus MP2's change on going to x2c-QZVPPall with added diffuse functions. Hf to Hg instead have cc-pwCVTZ-PP and cc-pwCVQZ-PP, with core potentials. The valence is correlated, with any shells just under it. It isn't extrapolated to a complete basis.", "plane_waves": "Four functionals that are used on metals' surfaces are shown for comparison, and enter no rate. They are PAW single points on the same structures and spins, with 10 Å or more between periodic images, and cutoffs centred on 510 or 570 eV. RPBE has no dispersion, and optB88-vdW is close kin to rev-vdW-DF2, so their agreement shows little.", "thermal_terms": "An ideal gas of rigid rotors with unscaled harmonic vibrations, in one conformer. The entropy of modes under about 100 cm⁻¹ is damped by Grimme's formula. All the methods share these terms, and the spin–orbit shift.", "charges_and_bond_orders": "Intrinsic charges come from the DFT code's own form of intrinsic atomic orbitals, and bond orders are Wiberg–Mayer indices in similar orbitals.", "rates": "A channel with a saddle has transition-state theory's rate, with no tunnelling. One without is a rough ceiling, as no path was calculated: the equilibrium constant, times the rate at which its products would rejoin at every collision of hard spheres 5 Å across. That ceiling and kT/h cap every channel. A barrier to rejoining, a change of spin or the need to line up can make the real rate lower by powers of ten. Each is then slowed to 100 Pa of N2 by Lindemann and Hinshelwood's formula, with strong collisions and harmonic states. They're forward rates alone, and an error of 10 kJ/mol changes one 8-fold at 300 °C. The shared entropies' error can be tenfold too, and isn't in the spread."}, "check_against_measurements": "A check on 9 measured activation energies (of β-hydride elimination from alkyls of B, Al and Ga, and of the decay of SiH4, Si2H6 and GeH4) missed its marks, as only 5 gave a saddle in PBE0. With ωB97M-V added for such saddles, 9 of the same cases give one, and ωB97M-V is off by a mean of 10 kJ/mol (6.3%), and most on Si2H6, whose saddle lies under its products. Its changes between like molecules are 83% off, and too few are clear for a verdict. On 36 measured main-group bond enthalpies (nearly all to H, halogens or alkyls, and none of them to Ga or In), ωB97M-V is off by a mean of 10 kJ/mol (3.1%), and passes the marks that were set beforehand. Against 5 measured rates of silanes' and aluminium alkyls' eliminations at high pressure, the rates were off by a mean factor of 18.1 in ωB97M-V, 19.8 in PBE0-D3(BJ) and 86.0 in r²SCAN-D4. As free-energy barriers, in ωB97M-V, 8 differences between them of over 0.2 eV (0.68 on average) were 29% off, and 100% had the right sign. So ωB97M-V missed our pass mark (tenfold, with differences under 50% off and 85% right in sign). No transition metal's rate was checked, nor the slowing at low pressure.", "searched": {"starts_of_the_molecule": 20, "channels_ranked_by_the_learned_potential": 4, "saddles_sought": 1, "saddles_that_it_found": 1}, "channels": [{"reaction": "AlHBr2 → AlBr + HBr", "how": "H and Br join and leave the same Al", "products_less_the_molecule": {"enthalpy_at_298_K_kJ_per_mol": {"ωB97M-V": 201.1, "PBE0-D3(BJ)": 212.0, "r²SCAN-D4": 229.4, "ωB97M(2)": 205.7, "CCSD(T)": 210.1}, "agreement": "They agree on its sign, and span 28 kJ/mol, or 14% of ωB97M-V's.", "the_same_in_plane_waves": {"rev-vdW-DF2": 193.2, "r²SCAN+rVV10": 231.1, "optB88-vdW": 197.9, "RPBE": 184.9}, "PBE0-D3(BJ)_entropy_at_298_K_and_1_bar_J_per_mol_K": 127}, "saddle": {"notes": "It's the lowest of 16 tries with the learned potential, refined in PBE0-D3(BJ). It was followed downhill to both sides in PBE0-D3(BJ).", "over_the_molecule": {"enthalpy_at_298_K_kJ_per_mol": {"ωB97M-V": 271.4, "PBE0-D3(BJ)": 250.4, "r²SCAN-D4": 250.1, "ωB97M(2)": 277.4, "CCSD(T)": 271.4}, "agreement": "They agree on its sign, and span 27 kJ/mol, or 10% of ωB97M-V's.", "the_same_in_plane_waves": {"rev-vdW-DF2": 221.2, "r²SCAN+rVV10": 250.2, "optB88-vdW": 226.4, "RPBE": 221.7}, "PBE0-D3(BJ)_entropy_at_298_K_and_1_bar_J_per_mol_K": 11}, "in_PBE0-D3(BJ)": {"imaginary_wavenumber_cm⁻¹": 864, "breaking": [{"bond": "Al–H", "length_Å": 1.701, "PBE0_order": 0.64}, {"bond": "Al–Br", "length_Å": 2.689, "PBE0_order": 0.74}], "forming": [{"bond": "Br–H", "length_Å": 1.787, "PBE0_order": 0.34}], "atoms_Å": "Al 0.000 0.000 0.000; Br 0.863 -0.355 2.053; Br 0.229 2.619 -0.566; H -0.370 1.084 -1.258"}}, "forward_rate_at_300_°C": {"log10_per_s_in_100_Pa_of_N2": {"ωB97M-V": -12.6, "PBE0-D3(BJ)": -10.9, "r²SCAN-D4": -10.9, "ωB97M(2)": -13.1, "CCSD(T)": -12.6}, "in_ωB97M-V": {"at_high_pressure": {"log10_per_s": -11.1, "Arrhenius_energy_kJ_per_mol": 274, "log10_of_the_prefactor_per_s": 13.8}, "log10_of_the_share_of_10_Pa_of_this_reactant_that_this_step_alone_would_split_at_equilibrium": -3.8}}}, {"reaction": "AlHBr2 → AlBr2 + H", "how": "a ligand leaves the metal", "products_less_the_molecule": {"enthalpy_at_298_K_kJ_per_mol": {"ωB97M-V": 348.7, "PBE0-D3(BJ)": 323.6, "r²SCAN-D4": 327.0, "ωB97M(2)": 345.2, "CCSD(T)": 347.2}, "agreement": "They agree on its sign, and span 25 kJ/mol, or 7% of ωB97M-V's.", "the_same_in_plane_waves": {"rev-vdW-DF2": 331.3, "r²SCAN+rVV10": 326.5, "optB88-vdW": 331.6, "RPBE": 311.2}, "PBE0-D3(BJ)_entropy_at_298_K_and_1_bar_J_per_mol_K": 116}, "ceiling_on_the_forward_rate_at_300_°C": {"log10_per_s_in_100_Pa_of_N2": {"ωB97M-V": -18.8, "PBE0-D3(BJ)": -16.6, "r²SCAN-D4": -16.9, "ωB97M(2)": -18.5, "CCSD(T)": -18.6}, "in_ωB97M-V": {"at_high_pressure": {"log10_per_s": -15.1, "Arrhenius_energy_kJ_per_mol": 348, "log10_of_the_prefactor_per_s": 16.6}, "log10_of_the_share_of_10_Pa_of_this_reactant_that_this_step_alone_would_split_at_equilibrium": -10.8}}}, {"reaction": "AlHBr2 → AlHBr + Br", "how": "a ligand leaves the metal", "products_less_the_molecule": {"enthalpy_at_298_K_kJ_per_mol": {"ωB97M-V": 418.4, "PBE0-D3(BJ)": 409.7, "r²SCAN-D4": 413.8, "ωB97M(2)": 422.6, "CCSD(T)": 421.6}, "agreement": "They agree on its sign, and span 13 kJ/mol, or 3% of ωB97M-V's.", "the_same_in_plane_waves": {"rev-vdW-DF2": 401.7, "r²SCAN+rVV10": 414.9, "optB88-vdW": 400.0, "RPBE": 381.2}, "spin–orbit_shift_within_those_kJ_per_mol (only degenerate radicals' and atoms' first-order lowering)": -15.4, "PBE0-D3(BJ)_entropy_at_298_K_and_1_bar_J_per_mol_K": 134}, "ceiling_on_the_forward_rate_at_300_°C": {"log10_per_s_in_100_Pa_of_N2": {"ωB97M-V": -24.9, "PBE0-D3(BJ)": -24.2, "r²SCAN-D4": -24.6, "ωB97M(2)": -25.3, "CCSD(T)": -25.2}, "in_ωB97M-V": {"at_high_pressure": {"log10_per_s": -21.4, "Arrhenius_energy_kJ_per_mol": 417, "log10_of_the_prefactor_per_s": 16.6}, "log10_of_the_share_of_10_Pa_of_this_reactant_that_this_step_alone_would_split_at_equilibrium": -13.5}}}], "these_channels_together": {"conditions": "10 Pa of the vapour in 100 Pa of N2. In ωB97M-V at 300 °C the fastest is AlHBr2 → AlBr + HBr, which has the rate of its saddle. It's for single molecules, with no oligomer counted.", "fastest_of_them_at_300_°C": "the same in every method", "log10_of_the_forward_rate_per_s": {"100 °C": {"ωB97M-V": -25.5, "PBE0-D3(BJ)": -22.7, "r²SCAN-D4": -22.7, "ωB97M(2)": -26.3, "CCSD(T)": -25.5}, "200 °C": {"ωB97M-V": -17.7, "PBE0-D3(BJ)": -15.5, "r²SCAN-D4": -15.5, "ωB97M(2)": -18.3, "CCSD(T)": -17.7}, "300 °C": {"ωB97M-V": -12.6, "PBE0-D3(BJ)": -10.9, "r²SCAN-D4": -10.9, "ωB97M(2)": -13.1, "CCSD(T)": -12.6}, "400 °C": {"ωB97M-V": -9.1, "PBE0-D3(BJ)": -7.7, "r²SCAN-D4": -7.7, "ωB97M(2)": -9.6, "CCSD(T)": -9.1}}, "spread_across_methods_in_powers_of_ten": {"100 °C": 3.6, "200 °C": 2.8, "300 °C": 2.3, "400 °C": 1.9}, "°C_at_which_the_forward_rate_reaches_0.01_per_s": {"ωB97M-V": 790, "PBE0-D3(BJ)": 715, "r²SCAN-D4": 715, "ωB97M(2)": "over 800", "CCSD(T)": 790}, "°C_at_which_AlHBr2 → AlBr + HBr_alone_would_split_1%_of_10_Pa_of_its_reactant_at_equilibrium": {"ωB97M-V": 440, "PBE0-D3(BJ)": 480, "r²SCAN-D4": 545, "ωB97M(2)": 460, "CCSD(T)": 475}}, "species": [{"species": "AlHBr2", "spin_in_ωB97M-V": "singlet", "in_PBE0-D3(BJ)": {"ligands": [{"ligand": "Br", "count": 2, "distances_Å": {"Al–Br": [2.237]}, "summed_bond_order": 1.04, "intrinsic_charge_e": -0.29}, {"ligand": "H", "count": 1, "distances_Å": {"Al–H": [1.564]}, "summed_bond_order": 0.88, "intrinsic_charge_e": -0.22}], "centre's_charge_e": {"intrinsic": 0.81, "Bader": 2.27}, "dipole_moment_D": 0.86, "highest_filled_level_eV": -8.63, "orbital_gap_eV": 6.99, "zero_point_energy_kJ_per_mol": 23.9, "entropy_at_298_K_J_per_mol_K": 311, "atoms_Å": "Al 0.000 0.000 0.000; Br 0.591 -1.236 1.768; Br 0.439 2.193 0.036; H -0.703 -0.656 -1.234"}}, {"species": "AlBr2", "spin_in_ωB97M-V": "doublet", "in_PBE0-D3(BJ)": {"ligands": [{"ligand": "Br", "count": 2, "distances_Å": {"Al–Br": [2.262]}, "summed_bond_order": 1.08, "intrinsic_charge_e": -0.28}], "centre's_charge_e": {"intrinsic": 0.57, "Bader": 1.55}, "atoms_Å": "Al 0.000 0.000 0.000; Br 1.201 1.010 1.630; Br 0.236 -2.224 -0.338"}}, {"species": "H", "spin_in_ωB97M-V": "doublet"}, {"species": "AlHBr", "spin_in_ωB97M-V": "doublet", "in_PBE0-D3(BJ)": {"ligands": [{"ligand": "Br", "count": 1, "distances_Å": {"Al–Br": [2.27]}, "summed_bond_order": 1.1, "intrinsic_charge_e": -0.31}, {"ligand": "H", "count": 1, "distances_Å": {"Al–H": [1.602]}, "summed_bond_order": 0.91, "intrinsic_charge_e": -0.21}], "centre's_charge_e": {"intrinsic": 0.51, "Bader": 1.48}, "atoms_Å": "Al 0.000 0.000 0.000; Br 1.221 1.886 0.324; H -1.114 0.080 -1.149"}}, {"species": "Br", "spin_in_ωB97M-V": "doublet"}, {"species": "AlBr", "spin_in_ωB97M-V": "singlet", "in_PBE0-D3(BJ)": {"ligands": [{"ligand": "Br", "count": 1, "distances_Å": {"Al–Br": [2.313]}, "summed_bond_order": 1.13, "intrinsic_charge_e": -0.33}], "centre's_charge_e": {"intrinsic": 0.33, "Bader": 0.83}, "atoms_Å": "Al 0.000 0.000 0.000; Br -0.302 1.494 1.739"}}, {"species": "HBr", "spin_in_ωB97M-V": "singlet", "in_PBE0-D3(BJ)": {"bond_lengths_Å": {"Br–H": [1.42]}, "atoms_Å": "Br 0.000 0.000 0.000; H 1.057 0.935 -0.142"}}], "relaxed_again_in_plane_waves": {"method": "From the same search, relaxed in rev-vdW-DF2 with the spin held, and with vibrations by finite differences. Its entropy is harmonic, at 1 bar, with softer modes raised to 50 cm⁻¹.", "species": [{"species": "AlHBr2", "in_rev-vdW-DF2": {"spin": "singlet", "entropy_at_298_K_J_per_mol_K": 313, "wavenumbers_cm⁻¹_(imaginary_as_negative)": "103 348 411 460 619 1949"}}]}, "run_times": ["search over shapes, conformers and spins, with the learned potential OrbMol-v2, 5 runs (2 to 4 atoms): 10 to 14 s each on 4 vCPUs (AMD EPYC, Intel Xeon).", "rev-vdW-DF2 relaxations and vibrations in plane waves, in the DFT code (4 atoms): 479 s on 8 vCPUs (AMD EPYC).", "single points in four functionals in plane waves, in the DFT code, 9 runs (1 to 4 atoms): 69 to 257 s each on 8 vCPUs (AMD EPYC).", "PBE0-D3(BJ) relaxations and vibrations, in the DFT code, 7 runs (1 to 4 atoms): 3 to 204 s each on 4 vCPUs (AMD EPYC).", "single points in four functionals, with PBE0's charges and bond orders, in the DFT code, 8 runs (1 to 4 atoms): 4 to 71 s each on 4 vCPUs (AMD EPYC).", "survey of the ways to fall apart, with the learned potential OrbMol-v2 (4 atoms): 18 s on 4 vCPUs (Intel Xeon).", "CCSD(T) in a triple-zeta basis, and MP2 in a quadruple-zeta one, in the DFT code, 3 runs (3 to 4 atoms): 10 to 22 s each on 8 vCPUs (AMD EPYC).", "CCSD(T) in a triple-zeta basis, and MP2 in a quadruple-zeta one, in the DFT code, 5 runs (1 to 3 atoms): 2 to 16 s each on 4 vCPUs (AMD EPYC).", "search for a saddle point, with the learned potential OrbMol-v2 (4 atoms): 44 s on 4 vCPUs (Intel Xeon).", "PBE0-D3(BJ) saddle search and vibrations, in the DFT code (4 atoms): 221 s on 4 vCPUs (AMD EPYC)."]}